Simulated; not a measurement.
{"formula": "LiNiOF2", "space_group": "P2_1/c", "property": "Bader charges", "method": {"name": "r²SCAN+U (U = 2.4 eV on Ni), with Bader's analysis of the density", "program": "our DFT code", "known_error": "In our tests on over 100 crystals, our DFT code's and VASP's mean charges of an element differed by 0.01 e in the median, and by about 0.3 e at most, in perchlorates, where our DFT code's match a calculation with all the electrons."}, "notes": ["A Bader charge is not an oxidation state: in a salt it's usually smaller, and in an alloy it also counts how the atoms share the space.", "Our own script averages the atoms' charges, and gives any maximum of the density on a bond between two like atoms of a non-metal or metalloid to those atoms.", "The remaining notes are on the crystal's structure and ground state.", "In our tests on five chlorides and bromides, the gap in r²SCAN with a U was up to 1.5 eV too narrow. We have tested no fluoride, whose gap may be several eV too narrow.", "r²SCAN+U can choose the wrong magnetic order, or give one to a crystal that really has none."], "structure": {"cell": {"a": 4.924, "b": 4.886, "c": 9.222, "beta": 120.21}, "sites": [["Li", "4e", 0.2244, 0.0357, 0.7582], ["Ni", "2a", 0, 0, 0], ["Ni", "2d", 0.5, 0, 0.5], ["O", "4e", 0.4381, 0.1022, 0.0375], ["F", "4e", 0.1429, 0.0835, 0.2462], ["F", "4e", 0.2292, 0.6414, 0.0856]], "relaxed_in": "r²SCAN+U (U = 2.4 eV on Ni)", "starting_structure": "a calculated one from the Alexandria database"}, "values": {"mean_charges_e": {"Li": 0.91, "Ni": 1.44, "O": -0.72, "F": -0.81}, "mean_basin_volumes_Å3": {"Li": 2.8, "Ni": 9.1, "O": 11.1, "F": 12.5}}, "ground_state": {"method": "r²SCAN+U", "program": "our DFT code", "energy_above_hull_meV_per_atom": 121, "magnetic_order": "antiferromagnetic"}, "run_times": {"this_property": ["Our DFT code, r²SCAN+U single point with Bader charges (40 atoms, 96 k-points, spin-polarised): 2.0 min on 16 vCPUs (Intel Xeon)."]}}